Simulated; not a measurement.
{"formula": "MgSn2O5", "space_group": "Cmcm", "property": "point defect", "of": {"defect": "Sb on Sn's site"}, "method": {"name": "HSE06 supercell at one k-point, with the atoms held where r²SCAN left them after a search in PBEsol, and corrected for its size", "program": "VASP 6.6.1, with our DFT code for the band gap and the permittivities, and pydefect 0.10.1 for the correction", "known_error": "Twenty donors' levels were 0.13 eV from measured ones on average, but the eight deeper than 0.1 eV were 0.3 off and the worst 1.2."}, "notes": ["Charges from +1 to −1 were calculated, in a supercell of 80 atoms whose images lie 10.2 Å apart. There, at one mean-value k-point, away from Γ, VASP relaxed eleven defect structures with PBEsol, and then, with r²SCAN, the best at each charge that the defect held. A relaxation stops, often at its first step in the second functional, once it is predicted to gain under 4 meV more in the first or 8 meV in the second, and that gain is counted. One that runs out of steps may have up to 50 meV left. The size correction (after Kumagai and Oba) uses a static permittivity of 8.1 to 10.8 by axis.", "Only the nearest neighbours are listed, so longer bonds may be left out.", "The remaining notes are on the crystal's structure and ground state.", "The gap in r²SCAN is typically 20 to 30% too narrow, by our tests."], "caution": "Some of these results are doubtful; see the notes after them.", "values": {"host_band_gap_eV": 3.6, "stable_charges": [1, 0], "further_charges_may_be_stable": true, "transition_levels": [{"charges": "+1/0", "above_valence_band_eV": 3.55, "below_conduction_band_eV": 0.05, "kind": "shallow donor"}]}, "structure": {"cell": {"a": 3.941, "b": 10.319, "c": 10.214}, "sites": [["Mg", "4c", 0, 0.1877, 0.25], ["Sn", "8f", 0, 0.1356, 0.5666], ["O", "4c", 0, 0.7745, 0.25], ["O", "8f", 0, 0.0516, 0.1151], ["O", "8f", 0, 0.3059, 0.0642]], "relaxed_in": "r²SCAN", "starting_structure": "a calculated one from the Materials Project"}, "ground_state": {"method": "r²SCAN", "program": "our DFT code", "energy_above_hull_meV_per_atom": 57, "magnetic_order": "none"}, "notes_on_the_results": {"notes": ["VASP then ran HSE06 on two of the defect's structures and on the perfect cell, with the atoms held. Those are the states that were stable in r²SCAN or might become so, and the hybrid hasn't tested any other charge. The valence-band top is the perfect cell's highest level, moved by r²SCAN's step from its k-point to the true top, and the gap of 3.6 eV is HSE06's by our DFT code. These values leave out spin–orbit coupling, which hardly changes the ground state's gap.", "As the Fermi level rises through the gap, the defect's charge goes from +1 to 0. (+1/0) is shallow: no deeper state of its electron was found, and a hydrogen-like model with a calculated band mass of 0.3 free-electron masses binds it by roughly 0.048 eV. No negative state was found to be stable in the gap (but no starting structure put a second electron into the first one's distortion).", "Counting from the valence-band top, the study from r²SCAN's energies, in the same gap, has (+1/0) at 3.31 eV. That study's energy at a charge of 0 isn't plain r²SCAN's, whose self-interaction tends to spread a carrier. The trapped electron's energy is taken from its orbital, as calculated in the same structure without that carrier. Not all of that study's levels are settled.", "At a charge of +1, it has 6 O at 1.94 to 2.11 Å, where Sn had 6 O at 1.99 to 2.21 Å.", "A shallow level's depth isn't the hybrid's own, since the model takes its mass and permittivity from the study in r²SCAN. HSE06 often makes so wide a gap too narrow, by a few tenths of an eV or, in the widest, by over 2 eV, so levels may lie further from one edge or both than is given, and one just inside the true gap may be missed."]}, "run_times": {"this_property": ["Our DFT code, r²SCAN single point (16 atoms, 48 k-points): 13 s on 4 vCPUs (Intel Xeon Platinum 8488C).", "Our DFT code, HSE06 single point with band energies (16 atoms, 81 k-points, bands at 3 k-points): 86 s on 16 vCPUs (AMD EPYC).", "Our DFT code, r²SCAN single point with band energies (16 atoms, 96 k-points, bands at 4 k-points): 8 s on 4 vCPUs (Intel Xeon 6975P-C).", "Our DFT code, r²SCAN DFPT Γ-point phonons, permittivity and Born charges with their ground state (16 atoms, 80 k-points, further k-points of its own for the field's response): 88 s on 4 vCPUs (Intel Xeon 6975P-C).", "pydefect, finite-size charge corrections, 17 runs: 2 to 4 s each on 4 vCPUs (AMD EPYC), summing to 41 s.", "Its runs, timed or not, include those on the perfect crystal, and the semilocal search for the defect's structures."]}}